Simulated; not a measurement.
{"formula": "ZrTiNb", "space_group": "Pm", "property": "plasma frequency and Fermi velocity", "method": {"name": "r²SCAN", "program": "The DFT code and BoltzTraP2 26.3.1", "known_error": "In our tests on 28 metals, its plasma frequencies missed the measured ones by 13% in the median and were mostly too high, most of all in the magnets Fe and FeSn, at 1.7 and 2.6 times the measured."}, "notes": ["BoltzTraP2 interpolated the bands from 5020 irreducible k-points. The sums over the Fermi surface are at 300 K, without spin–orbit coupling. The plasma frequency is Drude's, unscreened. All electrons are taken to have one mean free path λ, which isn't calculated. Correlations that make electrons heavier are left out.", "These are the figures of the magnetic order that is given, and can change much with that order.", "The remaining notes are on the crystal's structure and ground state.", "The crystal's structure is within 0.1 Å of space group Amm2.", "r²SCAN can give a metal moments that are too large, or that the real one lacks, and can choose the wrong order."], "caution": "The crystal's structure or ground state is in some doubt; see the notes after the results.", "values": {"plasma_frequency_eV": 2.97, "rms_fermi_velocity_1e5_m_per_s": 2.38, "resistivity_times_mean_free_path_1e-16_ohm_m2": 14.5, "lowest_plasma_frequency_eV": 2.08, "highest_plasma_frequency_eV": 3.68, "resistivity_times_mean_free_path_along_best_axis_1e-16_ohm_m2": 9.93, "resistivity_times_mean_free_path_along_worst_axis_1e-16_ohm_m2": 27.9}, "structure": {"cell": {"a": 3.469, "b": 4.618, "c": 7.499, "beta": 103.3}, "sites": [["Zr", "1a", 0, 0, 0], ["Zr", "1b", 0.4749, 0.5, 0.945], ["Ti", "1a", 0.3179, 0, 0.645], ["Ti", "1b", 0.8024, 0.5, 0.6017], ["Nb", "1a", 0.6646, 0, 0.3367], ["Nb", "1b", 0.1507, 0.5, 0.3038]], "relaxed_in": "r²SCAN", "starting_structure": "a calculated one from the Materials Project"}, "ground_state": {"method": "r²SCAN", "program": "dft", "energy_above_hull_meV_per_atom": 118, "magnetic_order": "antiferromagnetic"}, "notes_on_the_results": {"notes": ["The plasma frequency is 3.68 eV along a, 2.92 along b and 2.08 normal to the ab plane, with a root mean square of 2.97. On their own k-mesh, these sums have 1.16 states per eV and atom at the Fermi level.", "The resistivity times λ is 9.93 × 10⁻¹⁶ Ω m² along a, 14.2 along b and 27.9 normal to the ab plane, with a harmonic mean of 14.5.", "The remaining notes are on the crystal's structure and ground state.", "The crystal's relaxation began in space group Fmm2 with 3 atoms in the primitive cell, and didn't keep that symmetry.", "Against the structure on which the magnetic orders were first compared, the lowest one's relaxation strains the crystal by up to 1.5% and shifts atoms by up to 0.23 Å."]}, "run_times": {"this_property": ["r²SCAN single point with band energies, 21 runs (12 atoms, 1,152 k-points, spin-polarised): from 67 s (bands at 99 k-points) to 2.2 min (bands at 320 k-points) on 16 vCPUs (AMD EPYC), summing to 36 min.", "BoltzTraP2, band interpolation and Boltzmann transport, 4 runs (12 atoms): from 5 s (32 bands, 99 irreducible k-points) to 34 s (34 bands, 1,808 irreducible k-points) on 4 vCPUs (AMD EPYC), summing to 51 s.", "BoltzTraP2, band interpolation and Boltzmann transport (12 atoms, 34 bands, 5,020 irreducible k-points): 66 s on 32 vCPUs (AMD EPYC).", "Together these used 10 vCPU-hours."]}}